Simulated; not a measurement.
{"formula": "C2H8N4O6Zn", "space_group": "P-1", "property": "band gap under pressure", "method": {"name": "r²SCAN+rVV10, from cells of slightly less and more volume with the shape and atoms relaxed, at 0 K", "program": "dft", "known_error": "In our tests of r²SCAN on nine mostly stiff crystals without moments, the gap's dE/d ln V was on average 1.0 eV from the measured one and its dE/dP 7 meV per GPa, though a soft crystal's error per GPa can be many times that."}, "notes": ["Its molecules, chains or layers are only weakly bound to one another, so the modulus, and any slope per GPa, is rough.", "The remaining notes are on the crystal's structure and ground state.", "In a crystal of molecules, the gap in r²SCAN+rVV10 was typically 35 to 45% narrower than by G₀W₀ in our tests."], "caution": "Some of these results are doubtful; see the notes after them.", "values": {"gap_slope_with_pressure_meV_per_GPa": -23.1, "gap_slope_with_log_volume_eV": 0.42, "least_direct_gap_slope_with_log_volume_eV": 0.95, "hydrostatic_bulk_modulus_GPa": 18.3}, "structure": {"cell": {"a": 7.065, "b": 7.38, "c": 8.748, "alpha": 96.11, "beta": 113.56, "gamma": 108.05}, "sites": [["Zn", "2i", 0.2434, 0.3029, 0.2698], ["C", "2i", 0.3399, 0.5443, 0.7582], ["C", "2i", 0.4976, 0.6909, 0.9276], ["O", "2i", 0.0931, 0.8621, 0.8559], ["O", "2i", 0.1851, 0.5479, 0.2002], ["O", "2i", 0.2855, 0.0494, 0.328], ["O", "2i", 0.3031, 0.2328, 0.0494], ["O", "2i", 0.3451, 0.0015, 0.6465], ["O", "2i", 0.4281, 0.7316, 0.0331], ["N", "2i", 0.0674, 0.3213, 0.5416], ["N", "2i", 0.1296, 0.4176, 0.7016], ["N", "2i", 0.2344, 0.3882, 0.5036], ["N", "2i", 0.4071, 0.5276, 0.6371], ["H", "2i", 0.0742, 0.5892, 0.2183], ["H", "2i", 0.1524, 1.0027, 0.9179], ["H", "2i", 0.1969, 0.8068, 0.9248], ["H", "2i", 0.2307, 0.61, 0.1217], ["H", "2i", 0.2021, 0.8918, 0.6112], ["H", "2i", 0.2994, 0.0448, 0.4437], ["H", "2i", 0.3862, 0.0902, 0.7559], ["H", "2i", 0.4228, 0.038, 0.3317]], "relaxed_in": "r²SCAN+rVV10", "starting_structure": "a measured one from the Crystallography Open Database"}, "ground_state": {"method": "r²SCAN+rVV10", "program": "dft", "energy_above_hull_meV_per_atom": 139, "band_gap_eV": 4.37, "magnetic_order": "none"}, "notes_on_the_results": {"notes": ["With 2% less and more volume (steps of 0.02 in ln V), and the shape and atoms relaxed, the pressure changes by +0.41 and −0.32 GPa, which is a bulk modulus of 18.3 GPa. Each 1% of volume changes a by 0.10%, b by 1.06% and c by −0.09%, and the angles too.", "The r²SCAN+rVV10 gap changes by −8 meV when squeezed and by +9 meV when stretched, so dE/d ln V is 0.42 eV and dE/dP is −23.1 meV per GPa.", "The least direct gap changes by −18 meV when squeezed and by +20 meV when stretched, so its dE/d ln V is 0.95 eV and its dE/dP is −52.0 meV per GPa.", "A slope of under 1 eV in the volume is within the method's error, so even its sign is unsure.", "The remaining notes are on the crystal's structure and ground state.", "Its volume ends 6% smaller than in the measured structure from which it began. The calculation leaves out thermal and zero-point expansion."]}, "run_times": {"this_property": ["r²SCAN+rVV10 relaxation in a fixed cell, 11 runs (42 atoms, 100 k-points): from 16 s (1 step) to 2.3 min (5 steps) on 16 vCPUs, summing to 13 min.", "r²SCAN+rVV10 single point with band energies, 3 runs (42 atoms, 36 k-points, bands at 51 k-points): 16 to 18 s each on 16 vCPUs, summing to 50 s.", "Together these used 3.7 vCPU-hours."]}}